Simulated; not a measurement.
{"formula": "LaCo3Cu2", "space_group": "P6/mmm", "property": "relaxed structure and formation energy", "method": {"name": "r²SCAN", "program": "dft", "known_error": "On magnetic metals in our tests, it missed measured formation enthalpies by 0.08 eV per atom and volumes by 2% on average. Its competing phases and elements may have used any of our builds. Put on one zero, their energies agreed within 0.13 meV per atom in nine of ten, but about one magnetic run in fifty ended in another state."}, "notes": ["A learned potential took the relaxation's first steps, and DFT finished it. No distortion of lower symmetry was looked for, except any that an order of spins or orbitals brings, so the crystal may be unstable against one.", "The hull is built from a list of measured and predicted phases of these elements, in the same method. Most of those were relaxed by a learned potential and then loosely by DFT, which in a few left the potential's cell as it was.", "In our tests the cohesive energies of 22 transition metals missed by 0.4 eV per atom on average, and a compound carries its elements' errors in proportion.", "The states at the Fermi level are averaged over about 0.1 eV.", "The formation energy is relative to double hcp La, ferromagnetic fcc Co (lower in r²SCAN than its usual form) and fcc Cu.", "Our list of phases has no other structure of this formula, so none was compared.", "r²SCAN puts the magnetic metals Cr, Fe and Co too low in energy beside many of their compounds, so one that has been made can seem unstable, most of all where that element is among its competing phases. In our tests, the formation energies of CoSb, Co₂P, Zr₂Co, HfCo₂, FeGe, FeSi and Cr₃Si lay about 0.1 to 0.2 eV per atom above measured ones, but those of Pt's alloys with Cr or Fe (CrPt₃, FePt, FePt₃ and Fe₃Pt) lay about as far below.", "r²SCAN can give a metal moments that are too large, or that the real one lacks, and can choose the wrong order."], "values": {"formation_energy_eV_per_atom": -0.039, "energy_above_hull_meV_per_atom": 58, "cohesive_energy_eV_per_atom": 4.36, "band_gap_eV": 0.0, "states_at_fermi_level_per_eV_per_atom": 0.35, "unenhanced_sommerfeld_coefficient_mJ_per_K2_per_mol_of_atoms": 0.82, "density_g_per_cm3": 8.21, "volume_Å3_per_atom": 14.93, "magnetic_order": "antiferromagnetic", "kind_of_order_is_decided_in_this_method": true, "net_moment_μB_per_formula_unit": 0.0, "dimensions_of_bonding": 3, "is_polar": false, "nearest_neighbours_Å": {"Co–Co": 2.5, "Co–Cu": 2.52, "La–Cu": 2.89}, "neighbours": {"La": "6 Cu at 2.89 Å and 12 Co at 3.24 Å", "Co": "4 Co at 2.50 Å, 4 Cu at 2.52 Å and 4 La at 3.24 Å [icosahedron]", "Cu": "6 Co at 2.52 Å, 3 La at 2.89 Å and 3 Cu at 2.89 Å"}, "lowest_mixture_of_other_formulas": [{"formula": "LaCu2", "space_group": "P6/mmm", "share_of_atoms": 0.5, "formation_energy_eV_per_atom": -0.195, "structure_is_from": "the Materials Project"}, {"formula": "Co", "share_of_atoms": 0.5}], "energy_above_that_mixture_meV_per_atom": 58}, "structure": {"cell": {"a": 5.004, "c": 4.129}, "sites": [["La", "1a", 0, 0, 0], ["Co", "3g", 0.5, 0, 0.5], ["Cu", "2c", "1/3", "2/3", 0]], "relaxed_in": "r²SCAN", "before_relaxation": {"source": "a calculated one from the Alexandria database", "space_group": "P6/mmm", "cell": {"a": 5.034, "c": 4.091}, "sites": [["La", "1a", 0, 0, 0], ["Co", "3g", 0.5, 0, 0.5], ["Cu", "2c", "1/3", "2/3", 0]]}}, "notes_on_the_results": {"notes": ["The relaxed crystal is itself among the listed phases, one built by analogy with a form of LaNi₃Cu₂."]}, "run_times": {"relaxation_and_ground_state": ["The learned potential PET-OMat, first guess at the structure, which DFT may not use (6 atoms): 7 s on 4 vCPUs (Intel Xeon).", "r²SCAN single point, 7 runs: from 8 s (6 atoms, 640 k-points, light settings) to 24 s (6 atoms, 1,200 k-points, spin-polarised) on 4 vCPUs (AMD EPYC), summing to 1.8 min.", "r²SCAN single point, 6 runs (12 atoms, spin-polarised): from 15 s (320 k-points, light settings) to 27 s (384 k-points, light settings) on 16 vCPUs (AMD EPYC), summing to 2.1 min.", "r²SCAN relaxation, 4 runs (spin-polarised): from 11 s (6 atoms, 576 k-points, 5 steps) to 17 s (12 atoms, 320 k-points, 5 steps) on 16 vCPUs (AMD EPYC), summing to 57 s.", "r²SCAN single point with band energies (12 atoms, 600 k-points, bands at 125 k-points, spin-polarised): 18 s on 16 vCPUs (AMD EPYC).", "Together these used 61 vCPU-minutes."]}}